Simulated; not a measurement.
{"formula": "ZnC2O4", "space_group": "P2_1/c", "property": "point defect", "of": {"defect": "Cl on O's site", "site": ["O", "4e", 0.2015, 0.2029, 0.8223]}, "method": {"name": "r²SCAN supercell at one k-point, searched from several starting structures in PBEsol, relaxed in VASP, given its energies by single points in our DFT code, corrected for its size, and set against HSE06's band edges", "program": "VASP 6.6.1 for the supercells' structures, with our DFT code for their energies, our DFT code for the band edges and the permittivity, and pydefect 0.10.1 for the correction", "known_error": "Twenty donors' levels were 0.15 eV from measured ones on average, but the seven deeper than 0.1 eV were 0.4 off and the worst 1.4; formation energies were 0.5 eV off for Schottky and Frenkel pairs, nearly all in halides, and a like calculation of neutral oxygen vacancies was 0.8 eV off. All those tests but the oxygen vacancies' had VASP's energies for the supercells, and not our DFT code's. The cells weren't relaxed again in our DFT code, which would usually change the energies only slightly. A capture's relaxation and emission peak are more sensitive to that."}, "notes": ["Charges from +1 to −1 were calculated, in a supercell of 84 atoms whose images lie 10.2 Å apart. There, at one mean-value k-point, away from Γ, VASP relaxed eleven defect structures with PBEsol, and then, with r²SCAN, the best at each charge that the defect held. A relaxation stops, often at its first step in the second functional, once it is predicted to gain under 4 meV more in the first or 8 meV in the second, and that gain is counted. One that runs out of steps may have up to 50 meV left. The size correction (after Kumagai and Oba) uses a static permittivity of 7 to 24 by axis. Of two sites it is on the one that is lowest at a charge of +1, by 0.34 eV in PBEsol. Its other charges were started only there, and on another site its levels may differ.", "The remaining notes are on the crystal's structure and ground state.", "The gap in r²SCAN is typically 20 to 30% too narrow, by our tests."], "caution": "Some of these results are doubtful; see the notes after them.", "structure": {"cell": {"a": 5.331, "b": 5.118, "c": 6.132, "beta": 119.68}, "sites": [["Zn", "2a", 0, 0, 0], ["C", "4e", 0.4554, 0.1182, 0.9101], ["O", "4e", 0.2015, 0.2029, 0.8223], ["O", "4e", 0.3574, 0.7099, 0.6351]], "relaxed_in": "r²SCAN", "starting_structure": "a calculated one from the Materials Project"}, "values": {"host_band_gap_eV": 5.18, "stable_charges": [1, 0, -1], "transition_levels": [{"charges": "+1/0", "above_valence_band_eV": 3.16, "below_conduction_band_eV": 2.02}, {"charges": "0/-1", "above_valence_band_eV": 4.43, "below_conduction_band_eV": 0.75}], "formation_energy_with_fermi_level_at_valence_band_top_eV": {"+1": -0.31, "0": 2.85, "-1": 7.28}, "formation_energy_with_fermi_level_in_mid_gap_eV": 2.28, "growth_for_these_energies": {"favours_the_defect": "most", "chemical_potentials_from_elements_at_0_K_eV": {"Cl": -1.2, "O": -2.05}, "in_equilibrium_with": ["the phases into which the crystal would decompose, in its place", "elemental C", "Cl₂ gas at 1000 K and 1 bar", "solid CO₂ from the Materials Project"]}, "unpaired_electrons": {"+1": 0, "0": 1, "-1": 0}, "capture_of_a_carrier": {"charge_before": 0, "captures": "hole", "zero_phonon_line_eV": 3.16, "relaxation_energy_eV": 1.19, "mean_phonon_energy_meV": 140, "huang_rhys_factor": null, "classical_barrier_to_nonradiative_capture_eV": 0.82, "emission_peak_if_radiative_eV": 1.98, "emission_width_at_300_K_eV": null}}, "ground_state": {"method": "r²SCAN", "program": "our DFT code", "energy_above_hull_meV_per_atom": 81, "magnetic_order": "none"}, "notes_on_the_results": {"notes": ["Aligned by the mean electrostatic potential, HSE06's valence-band top lies 0.97 eV below r²SCAN's, and its conduction-band bottom 0.52 eV above r²SCAN's, whose gap is 3.69 eV with the supercell's settings. Unless it is said below, a deep level stays put while those edges move, so its depth changes by that edge's shift.", "The formation energies and levels are from single points in our DFT code with r²SCAN, at the same k-point, on the structures that VASP relaxed: the perfect cell's and the defect's at charges of +1, 0 and −1. The elements' energies are our DFT code's too, as the chemical potentials are. The structures, the spins, the orbitals that decide which states count and the relaxation that follows a capture are VASP's. So are r²SCAN's own gap and band edges above, and the energy by which the perfect crystal traps a carrier, which therefore compares only roughly with the energies here.", "At a charge of +1, it has 1 C at 1.70 Å, where O had 1 C at 1.26 Å, and lies 0.3 Å off the site. At a charge of 0, with one unpaired electron and 61% of the atoms' spin on one C and one O, it has 1 C at 1.73 Å, where O had 1 C at 1.26 Å, and lies 0.3 Å off the site. At a charge of −1, it has 1 C at 1.75 Å, where O had 1 C at 1.26 Å, and lies 0.5 Å off the site.", "These energies put the crystal 81 meV per atom above its competing phases of other formulas, so it is taken as level with them, which narrows the chemical potentials' range or fixes them.", "At a charge of 0 the defect can capture a hole from the valence-band top, which frees 3.16 eV. The atoms then move, by 3.1 amu^½ Å in mass-weighted distance, and give 1.19 eV to phonons, so the emission peaks at 1.98 eV. Of that relaxation, 0.48 eV is the correction for the cell's size, mostly for the ions' polarisation beyond it. The motion and its forces are only those within the cell. By the forces that set off that motion, the phonons' mean energy is 140 meV, and so the Huang–Rhys factor is 8.5. The band's width isn't given, since that one phonon energy would overstate it. The two states' parabolas cross 0.82 eV up, which is the classical barrier to capture without light. Any error in HSE06's gap passes into these energies. Stiff modes rule the phonons' mean energy, and far softer ones the atoms' motion, so that Huang–Rhys factor can't be trusted. The hole is taken from its band's edge, though by this method it first traps itself in this crystal, by 0.66 eV, which would lower the zero-phonon line by as much. In our tests in GaN, this method's emission peaks were 0.15 to 0.9 eV too low.", "Cl₂ and O₂ are taken as no richer than at 1000 K and 1 bar, and all else is at 0 K. With the Fermi level less than 0.31 eV above the valence-band top its energy is below zero, so it would form until it had pushed the Fermi level back. No growth is in equilibrium with so unstable a crystal. Its own atoms' chemical potentials are on average 0.08 eV higher than those that are used, and one element's may be many times that, which would shift the formation energies, but not the levels. The supercell's shape and volume were held, and the strain around this Cl reaches its images, so the formation energies may be too high or too low.", "By this method, the last electron at a charge of −1 is bound hardly more deeply, if at all, than one that traps itself in the perfect crystal, which gains 1.29 eV with its self-interaction avoided. So it may belong or pass to the host, and that charge may not be stable. Only the nearest neighbours are listed, so longer bonds may be left out. HSE06 often makes so wide a gap too narrow, by a few tenths of an eV or, in the widest, by over 2 eV, so levels may lie further from one edge or both than is given, and one just inside the true gap may be missed. The edges' error also passes into the formation energies of charged states, and of those with a shallow or localised carrier."]}, "run_times": {"this_property": ["Our DFT code, r²SCAN single point (14 atoms, 72 k-points): 7 s on 4 vCPUs (AMD EPYC).", "Our DFT code, HSE06 single point with band energies (14 atoms, 36 k-points, bands at 1 k-point): 26 s on 16 vCPUs (AMD EPYC).", "Our DFT code, r²SCAN single point with band energies (14 atoms, 144 k-points, bands at 4 k-points): 10 s on 4 vCPUs (AMD EPYC).", "Our DFT code, r²SCAN DFPT Γ-point phonons, permittivity and Born charges with their ground state (14 atoms, 72 k-points, further k-points of its own for the field's response): 23 s on 16 vCPUs (AMD EPYC).", "pydefect, finite-size charge corrections, 12 runs: 2 to 3 s each on 4 vCPUs, summing to 30 s.", "Our DFT code, r²SCAN single point, 4 runs (84 atoms, 1 k-point): from 17 s to 35 s (spin-polarised) on 4 vCPUs (Intel Xeon), summing to 97 s.", "Its runs, timed or not, include those on the perfect crystal, and any on an element, but not those behind its hull of competing phases."]}}